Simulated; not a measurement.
{"formula": "SiP", "space_group": "C2/m", "property": "Bader charges", "method": {"name": "r²SCAN+rVV10, with Bader's analysis of the density", "program": "our DFT code", "known_error": "In our tests on over 100 crystals, our DFT code's and VASP's mean charges of an element differed by 0.01 e in the median, and by about 0.3 e at most, in perchlorates, where our DFT code's match a calculation with all the electrons."}, "notes": ["Sites are numbered by element in the order of the structure's list, and are given only where an element's atoms differ by 0.05 e or more.", "A Bader charge is not an oxidation state: in a salt it's usually smaller, and in an alloy it also counts how the atoms share the space.", "Our own script averages the atoms' charges, and gives any maximum of the density on a bond between two like atoms of a non-metal or metalloid to those atoms.", "The remaining notes are on the crystal's structure and ground state.", "The gap in r²SCAN+rVV10 is typically 20 to 30% too narrow, by our tests."], "structure": {"cell": {"a": 15.845, "b": 3.523, "c": 9.346, "beta": 107.67}, "sites": [["Si", "4i", 0.0686, 0, 0.0941], ["Si", "4i", 0.2597, 0, 0.7059], ["Si", "4i", 0.3676, 0, 0.5818], ["P", "4i", 0.0427, 0, 0.3226], ["P", "4i", 0.3342, 0, 0.3289], ["P", "4i", 0.3501, 0, 0.9458]], "relaxed_in": "r²SCAN+rVV10", "starting_structure": "a calculated one from the Alexandria database"}, "values": {"mean_charges_e": {"Si": 1.49, "P": -1.49}, "charges_of_unlike_sites_e": {"Si1": 1.44, "Si2": 1.51, "Si3": 1.52}, "mean_basin_volumes_Å3": {"Si": 11.4, "P": 30.0}}, "ground_state": {"method": "r²SCAN+rVV10", "program": "our DFT code", "energy_above_hull_meV_per_atom": 0, "magnetic_order": "none"}, "run_times": {"this_property": ["Our DFT code, r²SCAN+rVV10 single point with Bader charges (12 atoms, 180 k-points): 10 s on 16 vCPUs (AMD EPYC)."]}}